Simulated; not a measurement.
{"formula": "HfPd2Cu", "space_group": "P4/mmm", "property": "orbital make-up of the electronic states", "method": {"name": "r²SCAN, with Löwdin's projections of the states", "program": "our DFT code", "known_error": "In our tests on 61 crystals, our DFT code and VASP agreed within 0.05 eV on a centre and 1 point on a share nine times in ten, but another choice of orbitals often changes a share by 10 to 60% of itself, and typically moves a centre by 0.1 eV, or by 0.3 for an early metal's d and 0.7 for a metal's p."}, "notes": ["Our DFT code projects the states on free atoms' orbitals, made orthogonal by Löwdin's method, and our own script averages over energy, so counts and shares are approximate.", "A shell's centre is the mean energy of the middle 80% of its filled states, over all its element's atoms, and its marks are the means around their 10% and 90% points. Its count includes its share of the bonds, so a formally empty shell has one too.", "Energies are from the Fermi level, and states are counted down to −12 eV, or −17 for Hf 5d. A shell may have gaps between its marks, so its centre is a mean and needn't be a level. Weight in a distant band can pull a mark far out, and the centre too.", "Densities of states are of both spins, and are converged to about 5%, except beside narrow peaks and in dips. Those at the Fermi level are averaged over about 0.1 eV, so beside a steep edge they take in its tail.", "These states are calculated without spin–orbit coupling, which would split Hf 5d."], "caution": "Some of these results are doubtful; see the notes after them.", "structure": {"cell": {"a": 3.345, "c": 5.587}, "sites": [["Hf", "1a", 0, 0, 0], ["Pd", "2h", 0.5, 0.5, 0.2613], ["Cu", "1b", 0, 0, 0.5]], "relaxed_in": "r²SCAN", "starting_structure": "a calculated one from the Alexandria database"}, "values": {"filled_shells": {"Hf 5d": {"electrons_per_atom": 2.9, "centre_eV": -3.36, "lower_mark_eV": -5.5, "upper_mark_eV": -0.8}, "Pd 4d": {"electrons_per_atom": 9.2, "centre_eV": -3.88, "lower_mark_eV": -5.4, "upper_mark_eV": -2.1}, "Cu 3d": {"electrons_per_atom": 9.8, "centre_eV": -2.8, "lower_mark_eV": -4.4, "upper_mark_eV": -1.9}}, "states_at_the_fermi_level_per_eV_per_atom": 0.28, "mean_states_per_eV_per_atom_in_ranges_from_the_fermi_level": {"−1.5 to 0 eV": 0.37, "−0.3 to 0 eV": 0.28, "0 to 0.3 eV": 0.29, "0 to 1.5 eV": 0.63}, "shares_at_the_fermi_level_percent": {"Hf 5d": 38, "Pd 4d": 18, "Cu 3d": 4, "the rest": 41}, "states_at_the_fermi_level_per_eV_per_atom_of_its_element": {"Hf 5d": 0.43, "Pd 4d": 0.1, "Cu 3d": 0.04}}, "ground_state": {"method": "r²SCAN", "program": "our DFT code", "energy_above_hull_meV_per_atom": 90, "magnetic_order": "none"}, "notes_on_the_results": {"notes": ["Within 1.5 eV of the Fermi level the density of states, per eV and atom and averaged over about 0.1 eV, is highest (1.09) at +1.05 eV. It stays above half of that from +0.58 to +1.33 eV. Within 1.5 eV of the Fermi level it is lowest (0.23) at −0.60 eV.", "The rest of the states lies in shells that aren't named, such as most elements' outer s, or in no orbital, as between the atoms. At the Fermi level it is so large that the named shells are a poor description. Most metals' empty p shells aren't projected on, so their neighbours' counts and shares take in part of that weight.", "The remaining notes are on the crystal's structure and ground state.", "Another structure of this formula, one from OQMD in space group I4/mmm, lies 69 meV per atom below the crystal."]}, "run_times": {"this_property": ["Our DFT code, r²SCAN single point with density of states (4 atoms, 847 k-points, 4,800-point k-mesh for the density of states): 52 s on 4 vCPUs (Intel Xeon)."]}}